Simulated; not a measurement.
{"material": "amorphous Mg₀.₈Ta₀.₂O₁.₃ on GaN", "family": "amorphous insulators on GaN and silicon carbide", "design": {"channel": "GaN", "host": "Mg", "guest": "Ta", "share": 0.2, "nitrogen": 0}, "what": "one cell of amorphous Mg₀.₈Ta₀.₂O₁.₃", "formula": "Mg40Ta10O65", "method": "Quenched from the melt with the learned potential PET-MAD, which also gave the vibrations, and relaxed with its cell in r²SCAN (our DFT code). The gap with vibrations is from one snapshot, so its difference from the gap at rest is noisy. A gap is at Γ. It passes over one filled level for every 20 anions, and up to as many empty ones that are spread over fewer than ten atoms. The optical permittivity is from r²SCAN in VASP.", "check_against_measurements": {"summary": "Barriers for holes were compared with 18 photoemission values from three groups, mostly of simple oxides on GaN. A change of insulator within one group's values was 0.63 eV off, against 1.03 eV for predicting no change, but among the metal oxides alone it was hardly better than predicting no change. Barriers for electrons failed the same check (1.6 eV off, no better than no change), and oxynitrides, the interface's own dipole and the other properties are unchecked.", "properties": {"barrier for holes": {"bar": "missed, with an error in a change of 0.63 eV, where 0.5 was allowed and predicting no change gives 1.03", "least_change_taken_as_resolved": "0.65 eV"}}, "failed": {"barrier for electrons": "an error in a change of 1.63 eV, against a bar of 0.50 and 1.60 for predicting no change"}}, "known_limit": "Against 12 measured cases on GaN and SiC, ten of this method's conduction edges were within about 0.8 eV, as often high as low. MgO's was about 3 eV too low, and that of an oxide of Al and Ti 1.5 eV too high. So a change in the barrier for electrons between insulators was no better than predicting none.", "caveats": ["By our own rule, a cell is partly crystallised if its cations' strongest Bragg peak is over half a perfect crystal's. Glassy ones have 0.15 to 0.4 of it, and some lie between.", "The hybrid's gaps of these glasses can miss those of real films by about 2 eV either way. Silica's is 9.9 eV against a measured 8.9 (Afanas'ev and Stesmans, 2000), and MgO's barriers on GaN are 2.3 eV for holes and 0.1 for electrons, against a measured 1.2 and 2.8 (Supardan and colleagues, 2019)."], "quench_ps": 15.0, "partly_crystallised": false, "density_g_cm3": 4.603, "optical_permittivity_zz": 3.156, "gap_ev": {"r2scan": 4.093, "hse06": 5.106, "dielectric_dependent_pbe0": 6.48, "dielectric_dependent_pbe0_with_vibrations": 6.202}, "cations": {"Mg": {"anions_around": 4.8, "median_bond_angstrom": 2.028}, "Ta": {"anions_around": 5.4, "median_bond_angstrom": 1.959}}, "largest_force_left_ev_angstrom": 0.027, "structure_from_learned_potential": {"lattice_angstrom": [[11.124, 0.0, 0.0], [0.0, 11.124, 0.0], [0.0, 0.0, 11.124]], "sites_fractional": [["O", 0.4152, 0.2372, 0.2962], ["O", 0.3096, 0.5373, 0.2352], ["Ta", 0.6778, 0.6181, 0.2191], ["O", 0.5276, 0.4716, 0.8671], ["Mg", 0.4931, 0.0205, 0.5673], ["Mg", 0.2733, 0.4464, 0.6198], ["Mg", 0.1752, 0.7417, 0.5638], ["Mg", 0.4993, 0.267, 0.4633], ["O", 0.7598, 0.2864, 0.1822], ["Ta", 0.8671, 0.3751, 0.7817], ["O", 0.7715, 0.6251, 0.075], ["Mg", 0.4641, 0.1747, 0.03], ["Ta", 0.3696, 0.4198, 0.9245], ["O", 0.3018, 0.12, 0.0402], ["Mg", 0.9533, 0.7017, 0.717], ["Mg", 0.2058, 0.1913, 0.1744], ["Mg", 0.6882, 0.7654, 0.4861], ["O", 0.5699, 0.0858, 0.3958], ["O", 0.8036, 0.788, 0.6291], ["Mg", 0.7685, 0.7747, 0.9642], ["O", 0.8755, 0.0789, 0.1894], ["Mg", 0.1907, 0.0088, 0.4345], ["O", 0.9081, 0.8016, 0.8643], ["Mg", 0.3349, 0.1598, 0.7123], ["O", 0.7123, 0.0769, 0.6354], ["O", 0.9165, 0.2889, 0.6418], ["Mg", 0.8198, 0.8856, 0.2251], ["Ta", 0.4234, 0.0618, 0.2893], ["O", 0.4629, 0.659, 0.41], ["O", 0.9573, 0.388, 0.4149], ["O", 0.0489, 0.5891, 0.9949], ["O", 0.1329, 0.7545, 0.7669], ["O", 0.4038, 0.4353, 0.4678], ["Mg", 0.6022, 0.1566, 0.7495], ["O", 0.365, 0.0015, 0.448], ["O", 0.3078, 0.6282, 0.5937], ["O", 0.0758, 0.1487, 0.4354], ["O", 0.864, 0.5423, 0.7515], ["O", 0.4371, 0.0033, 0.746], ["Mg", 0.7165, 0.0311, 0.4724], ["Mg", 0.6389, 0.3469, 0.9257], ["Mg", 0.5262, 0.6307, 0.9395], ["Ta", 0.1081, 0.7839, 0.2554], ["Mg", 0.5616, 0.8686, 0.1327], ["O", 0.82, 0.3725, 0.9572], ["O", 0.6382, 0.73, 0.8538], ["O", 0.0084, 0.6908, 0.5413], ["O", 0.1232, 0.9309, 0.9374], ["Mg", 0.4354, 0.3964, 0.2229], ["O", 0.725, 0.8991, 0.0786], ["Mg", 0.7895, 0.3643, 0.3468], ["Mg", 0.2776, 0.9477, 0.0524], ["Mg", 0.937, 0.8509, 0.5157], ["O", 0.6653, 0.9585, 0.8405], ["O", 0.7115, 0.3163, 0.7497], ["O", 0.5429, 0.8543, 0.5364], ["O", 0.6812, 0.768, 0.297], ["O", 0.1702, 0.1037, 0.7729], ["Mg", 0.6999, 0.0523, 0.9888], ["Mg", 0.4181, 0.8307, 0.4037], ["O", 0.2425, 0.7434, 0.3862], ["Mg", 0.0682, 0.224, 0.6926], ["O", 0.9857, 0.8445, 0.1433], ["Mg", 0.0507, 0.7621, 0.9666], ["O", 0.2488, 0.0464, 0.2608], ["O", 0.0311, 0.3262, 0.8383], ["O", 0.6275, 0.6166, 0.577], ["O", 0.4766, 0.1925, 0.6183], ["Mg", 0.9001, 0.5153, 0.0477], ["O", 0.0596, 0.8988, 0.3767], ["O", 0.8017, 0.1732, 0.4069], ["O", 0.4285, 0.7471, 0.7667], ["Mg", 0.1172, 0.4641, 0.9017], ["Mg", 0.4752, 0.6984, 0.6028], ["O", 0.5545, 0.0764, 0.1567], ["O", 0.1667, 0.492, 0.4639], ["Mg", 0.5799, 0.5042, 0.4558], ["O", 0.0617, 0.1675, 0.0723], ["O", 0.5397, 0.6839, 0.1121], ["O", 0.2207, 0.3828, 0.0222], ["Ta", 0.8955, 0.2406, 0.0849], ["Mg", 0.9695, 0.5678, 0.4138], ["Mg", 0.6903, 0.1458, 0.2618], ["Mg", 0.1362, 0.4696, 0.1623], ["Mg", 0.7171, 0.6504, 0.7167], ["Mg", 0.9821, 0.0065, 0.043], ["Mg", 0.1849, 0.2063, 0.9353], ["O", 0.1943, 0.2904, 0.5886], ["O", 0.1961, 0.9173, 0.6062], ["O", 0.4443, 0.8902, 0.9849], ["Ta", 0.1073, 0.318, 0.4323], ["Mg", 0.7993, 0.9396, 0.729], ["O", 0.5766, 0.4911, 0.2689], ["O", 0.3448, 0.272, 0.8449], ["Mg", 0.3616, 0.6752, 0.1261], ["O", 0.5968, 0.1793, 0.9228], ["O", 0.3492, 0.6006, 0.9648], ["O", 0.433, 0.8907, 0.2427], ["O", 0.8004, 0.5544, 0.3271], ["O", 0.8266, 0.922, 0.4012], ["Mg", 0.7595, 0.245, 0.5687], ["Ta", 0.5129, 0.8804, 0.8329], ["O", 0.9699, 0.9672, 0.6765], ["O", 0.0575, 0.6262, 0.2664], ["O", 0.4636, 0.353, 0.0568], ["Mg", 0.9356, 0.0712, 0.3583], ["O", 0.251, 0.4841, 0.7898], ["O", 0.2248, 0.7912, 0.1312], ["Mg", 0.2835, 0.6565, 0.7945], ["Ta", 0.3155, 0.5738, 0.4054], ["Ta", 0.114, 0.937, 0.7541], ["O", 0.6564, 0.35, 0.4675], ["O", 0.1764, 0.3286, 0.281], ["O", 0.9789, 0.3849, 0.132], ["O", 0.8599, 0.1244, 0.9589]]}, "structure_after_r2scan": {"lattice_angstrom": [[11.32, 0.122, -0.224], [0.122, 11.069, 0.008], [-0.224, 0.008, 11.008]], "sites_fractional": [["O", 0.4329, 0.24, 0.3043], ["O", 0.3098, 0.5388, 0.2379], ["Ta", 0.6753, 0.6211, 0.2217], ["O", 0.5213, 0.4681, 0.8736], ["Mg", 0.5007, 0.0187, 0.5708], ["Mg", 0.2763, 0.4469, 0.6251], ["Mg", 0.1709, 0.7377, 0.5614], ["Mg", 0.4924, 0.2715, 0.4767], ["O", 0.759, 0.277, 0.1781], ["Ta", 0.8702, 0.3726, 0.7771], ["O", 0.7721, 0.6278, 0.0813], ["Mg", 0.4605, 0.1714, 0.0237], ["Ta", 0.3671, 0.419, 0.9304], ["O", 0.3012, 0.116, 0.0364], ["Mg", 0.9523, 0.701, 0.71], ["Mg", 0.2047, 0.1978, 0.1603], ["Mg", 0.6706, 0.7539, 0.4967], ["O", 0.5671, 0.0741, 0.4056], ["O", 0.8004, 0.7848, 0.6206], ["Mg", 0.766, 0.7747, 0.9708], ["O", 0.9139, 0.0838, 0.1876], ["Mg", 0.1918, 0.0098, 0.4343], ["O", 0.8948, 0.795, 0.8601], ["Mg", 0.3349, 0.1616, 0.7073], ["O", 0.7148, 0.0709, 0.6304], ["O", 0.9109, 0.2854, 0.6348], ["Mg", 0.8443, 0.9131, 0.212], ["Ta", 0.4192, 0.0614, 0.294], ["O", 0.4601, 0.657, 0.4192], ["O", 0.9677, 0.3867, 0.4126], ["O", 0.0456, 0.5858, 0.999], ["O", 0.1266, 0.7518, 0.7649], ["O", 0.4064, 0.4354, 0.4764], ["Mg", 0.6142, 0.1529, 0.752], ["O", 0.3648, 0.0024, 0.4546], ["O", 0.3071, 0.6283, 0.5999], ["O", 0.0775, 0.1521, 0.449], ["O", 0.8689, 0.5402, 0.7462], ["O", 0.4225, 0.9971, 0.7426], ["Mg", 0.7239, 0.0289, 0.4628], ["Mg", 0.6461, 0.3475, 0.9157], ["Mg", 0.5186, 0.6356, 0.9323], ["Ta", 0.1116, 0.784, 0.2494], ["Mg", 0.5646, 0.8775, 0.1428], ["O", 0.8254, 0.3743, 0.9524], ["O", 0.6387, 0.731, 0.8539], ["O", 0.0075, 0.6897, 0.5355], ["O", 0.1251, 0.9269, 0.93], ["Mg", 0.4333, 0.399, 0.2289], ["O", 0.7247, 0.9036, 0.0841], ["Mg", 0.7997, 0.3605, 0.3462], ["Mg", 0.282, 0.9433, 0.0411], ["Mg", 0.9307, 0.8468, 0.508], ["O", 0.6594, 0.9639, 0.8353], ["O", 0.7147, 0.3124, 0.7454], ["O", 0.5333, 0.8439, 0.5605], ["O", 0.6682, 0.7615, 0.3137], ["O", 0.1681, 0.1037, 0.7643], ["Mg", 0.6997, 0.0547, 0.99], ["Mg", 0.4144, 0.83, 0.4145], ["O", 0.2426, 0.7427, 0.3881], ["Mg", 0.0681, 0.2242, 0.6755], ["O", 0.9926, 0.8464, 0.1281], ["Mg", 0.0424, 0.7603, 0.9603], ["O", 0.2487, 0.063, 0.2669], ["O", 0.0343, 0.3266, 0.8278], ["O", 0.6253, 0.6046, 0.5889], ["O", 0.4821, 0.1903, 0.628], ["Mg", 0.8987, 0.5157, 0.0518], ["O", 0.0652, 0.8997, 0.3673], ["O", 0.7982, 0.1764, 0.4027], ["O", 0.4265, 0.737, 0.7846], ["Mg", 0.1139, 0.4658, 0.8978], ["Mg", 0.4734, 0.6859, 0.6187], ["O", 0.5454, 0.078, 0.1634], ["O", 0.1723, 0.4917, 0.4658], ["Mg", 0.5794, 0.5016, 0.4554], ["O", 0.0662, 0.1758, 0.0507], ["O", 0.5416, 0.6908, 0.1086], ["O", 0.217, 0.3813, 0.0217], ["Ta", 0.8978, 0.237, 0.0875], ["Mg", 0.9677, 0.5683, 0.4069], ["Mg", 0.647, 0.1862, 0.2812], ["Mg", 0.1333, 0.4729, 0.1573], ["Mg", 0.7238, 0.6523, 0.7227], ["Mg", 0.9985, 0.0133, 0.0326], ["Mg", 0.1857, 0.2101, 0.9236], ["O", 0.2055, 0.2894, 0.5904], ["O", 0.1943, 0.9115, 0.6009], ["O", 0.451, 0.8986, 0.983], ["Ta", 0.118, 0.3201, 0.4294], ["Mg", 0.7987, 0.9311, 0.7312], ["O", 0.5731, 0.4975, 0.2667], ["O", 0.3427, 0.2715, 0.8452], ["Mg", 0.3684, 0.6761, 0.1322], ["O", 0.5959, 0.1837, 0.925], ["O", 0.3471, 0.5981, 0.9718], ["O", 0.4323, 0.8907, 0.2488], ["O", 0.7999, 0.5471, 0.3293], ["O", 0.8378, 0.9312, 0.3871], ["Mg", 0.754, 0.2407, 0.5675], ["Ta", 0.5113, 0.8811, 0.8297], ["O", 0.9681, 0.9572, 0.6727], ["O", 0.0578, 0.6274, 0.2634], ["O", 0.4525, 0.3471, 0.066], ["Mg", 0.938, 0.0829, 0.3639], ["O", 0.2451, 0.4861, 0.7922], ["O", 0.2305, 0.7937, 0.133], ["Mg", 0.278, 0.6572, 0.799], ["Ta", 0.3156, 0.5744, 0.4093], ["Ta", 0.1162, 0.9371, 0.746], ["O", 0.6497, 0.3405, 0.4519], ["O", 0.1827, 0.3277, 0.2785], ["O", 0.9758, 0.3822, 0.1416], ["O", 0.8558, 0.1227, 0.9581]]}, "run_times": ["r²SCAN and HSE06 on the channel's crystal in our DFT code (4 atoms): 11 s on 16 vCPUs (Intel Xeon).", "melt, quench and vibrations of the glass with PET-MAD, 6 runs (115 atoms): 1,229 to 3,295 s each on 4 vCPUs (AMD EPYC, Intel Xeon).", "r²SCAN relaxation of the glass in our DFT code, 6 runs (115 atoms): 214 to 335 s each on 16 vCPUs (AMD EPYC, Intel Xeon).", "levels of the glass in our DFT code, once with HSE06 and twice with dielectric-dependent PBE0, 6 runs (115 atoms): 270 to 458 s each on 16 vCPUs (AMD EPYC, Intel Xeon).", "melt and quench of the insulator on the channel with PET-MAD, 10 runs (292 atoms): 1,232 to 1,845 s each on 16 vCPUs (AMD EPYC, Intel Xeon).", "r²SCAN relaxation of the stack in our DFT code, 10 runs (382 atoms): 300 to 1,001 s each on 16 vCPUs (AMD EPYC, Intel Xeon)."]}